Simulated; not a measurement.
{"formula": "Y2FeIrGa4", "space_group": "Amm2", "property": "relaxed structure and formation energy", "method": {"name": "r²SCAN", "program": "dft", "known_error": "On magnetic metals in our tests, it missed measured formation enthalpies by 0.08 eV per atom and volumes by 2% on average. Its competing phases and elements may have used any of our builds. Put on one zero, their energies agreed within 0.13 meV per atom in nine of ten, but about one magnetic run in fifty ended in another state."}, "notes": ["A learned potential took the relaxation's first steps, and DFT finished it. No distortion of lower symmetry was looked for, except any that an order of spins or orbitals brings, so the crystal may be unstable against one.", "The values with spin–orbit coupling rest on a further run, with no atom moved and the spins started along c. All the others leave it out.", "The hull is built from a list of measured and predicted phases of these elements, in the same method. Most of those were relaxed by a learned potential and then loosely by DFT, which in a few left the potential's cell as it was.", "In our tests the cohesive energies of 22 transition metals missed by 0.4 eV per atom on average, and a compound carries its elements' errors in proportion.", "The states at the Fermi level are averaged over about 0.1 eV.", "A label such as Y1 counts that element's sites, in the structure's order.", "Our list of phases has no other structure of this formula, so none was compared.", "r²SCAN puts the magnetic metals Cr, Fe and Co too low in energy beside many of their compounds, so one that has been made can seem unstable, most of all where that element is among its competing phases. In our tests, the formation energies of CoSb, Co₂P, Zr₂Co, HfCo₂, FeGe, FeSi and Cr₃Si lay about 0.1 to 0.2 eV per atom above measured ones, but those of Pt's alloys with Cr or Fe (CrPt₃, FePt, FePt₃ and Fe₃Pt) lay about as far below.", "r²SCAN can give a metal moments that are too large, or that the real one lacks, and can choose the wrong order."], "structure": {"cell": {"a": 6.619, "b": 4.238, "c": 10.286}, "sites": [["Y", "2a", 0, 0, 0], ["Y", "2b", 0.5, 0, 0.1605], ["Fe", "2a", 0, 0, 0.2871], ["Ir", "2b", 0.5, 0, 0.876], ["Ga", "4c", 0.1919, 0, 0.7154], ["Ga", "4c", 0.3025, 0, 0.4455]], "relaxed_in": "r²SCAN", "before_relaxation": {"source": "a calculated one from the Open Quantum Materials Database", "space_group": "Amm2", "cell": {"a": 6.72, "b": 4.215, "c": 10.256}, "sites": [["Y", "2a", 0, 0, 0], ["Y", "2b", 0.5, 0, 0.1537], ["Fe", "2a", 0, 0, 0.2837], ["Ir", "2b", 0.5, 0, 0.8698], ["Ga", "4c", 0.1909, 0, 0.7132], ["Ga", "4c", 0.2986, 0, 0.436]]}}, "values": {"formation_energy_eV_per_atom": -0.623, "energy_above_hull_meV_per_atom": 94, "cohesive_energy_eV_per_atom": 4.55, "band_gap_eV": 0.0, "states_at_fermi_level_per_eV_per_atom": 0.5, "unenhanced_sommerfeld_coefficient_mJ_per_K2_per_mol_of_atoms": 1.19, "density_g_per_cm3": 8.11, "volume_Å3_per_atom": 18.04, "magnetic_order": "antiferromagnetic", "kind_of_order_is_decided_in_this_method": true, "net_moment_μB_per_formula_unit": 0.0, "formation_energy_with_spin_orbit_eV_per_atom": -0.62, "band_gap_with_spin_orbit_eV": 0.0, "states_at_fermi_level_with_spin_orbit_per_eV_per_atom": 0.5, "dimensions_of_bonding": 3, "is_polar": true, "nearest_neighbours_Å": {"Ga–Ga": 2.54, "Fe–Ga": 2.58, "Ir–Ga": 2.59, "Y–Ir": 2.93, "Y–Fe": 2.95}, "neighbours": {"Y1": "3 Fe (1 at 2.95 and 2 at 3.05 Å), 10 Ga (4 at 2.97, 2 at 3.19 and 4 at 3.32 Å), 2 Ir at 3.55 Å and 2 Y at 3.70 Å", "Y2": "3 Ir (1 at 2.93 and 2 at 3.07 Å), 10 Ga (4 at 2.99, 2 at 3.21 and 4 at 3.33 Å), 2 Fe at 3.56 Å and 2 Y at 3.70 Å", "Fe": "6 Ga at 2.58 Å and 3 Y (1 at 2.95 and 2 at 3.05 Å)", "Ir": "6 Ga (4 at 2.59 and 2 at 2.62 Å) and 3 Y (1 at 2.93 and 2 at 3.07 Å)", "Ga1": "2 Ga at 2.54 and 2.87 Å, 2 Fe at 2.58 Å, 1 Ir at 2.62 Å and 5 Y (2 at 2.99, 1 at 3.19 and 2 at 3.32 Å) [2 more Ga at 3.26 Å]", "Ga2": "1 Fe at 2.58 Å, 2 Ir at 2.59 Å, 2 Ga at 2.61 and 2.87 Å and 5 Y (2 at 2.97, 1 at 3.21 and 2 at 3.33 Å) [2 more Ga at 3.26 Å]"}, "lowest_mixture_of_other_formulas": [{"formula": "Y3IrGa5", "space_group": "P-62m", "share_of_atoms": 0.45, "formation_energy_eV_per_atom": -0.837, "structure_is_by_analogy": true}, {"formula": "Y2Ir3Ga5", "space_group": "Ibam", "share_of_atoms": 0.25, "formation_energy_eV_per_atom": -0.843, "structure_is_from": "Alexandria"}, {"formula": "Fe5Ga", "space_group": "C2/m", "share_of_atoms": 0.15, "formation_energy_eV_per_atom": -0.09, "structure_is_by_analogy": true}, {"formula": "YGa2", "space_group": "P6/mmm", "share_of_atoms": 0.15, "formation_energy_eV_per_atom": -0.773, "structure_is_from": "the Materials Project"}], "energy_above_that_mixture_meV_per_atom": 94}, "notes_on_the_results": {"notes": ["The formation energy is relative to hcp Y (ferromagnetic in r²SCAN, unlike the real metal; the moments lower that metal by about 40 meV per Y atom), ferromagnetic bcc Fe, fcc Ir and α-Ga."]}, "run_times": {"relaxation_and_ground_state": ["The learned potential PET-OMat, first guess at the structure, which DFT may not use (8 atoms): 7 s on 4 vCPUs (Intel Xeon).", "r²SCAN single point, 5 runs (8 atoms): from 14 s (288 k-points, light settings) to 1.7 min (320 k-points, spin-polarised, light settings) on 4 vCPUs, summing to 3.2 min.", "r²SCAN single point, 7 runs (spin-polarised): from 19 s (16 atoms, 160 k-points, light settings) to 55 s (16 atoms, 300 k-points) on 16 vCPUs (AMD EPYC), summing to 3.4 min.", "r²SCAN relaxation, 3 runs (spin-polarised): from 21 s (8 atoms, 300 k-points, 6 steps) to 53 s (16 atoms, 180 k-points, 5 steps) on 16 vCPUs (AMD EPYC), summing to 1.7 min.", "r²SCAN single point with band energies (16 atoms, 300 k-points, bands at 147 k-points, spin-polarised): 88 s on 16 vCPUs (AMD EPYC).", "r²SCAN single point with density of states (16 atoms, 96 k-points, 768-point k-mesh for the density of states, spin-polarised): 53 s on 16 vCPUs (AMD EPYC).", "r²SCAN+SOC single point with density of states (16 atoms, 96 k-points, 768-point k-mesh for the density of states): 2.2 min on 16 vCPUs (AMD EPYC).", "Together these used 2.8 vCPU-hours."]}}